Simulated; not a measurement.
{"formula": "RaYb2F8", "space_group": "C2/m", "property": "band gap", "method": {"name": "HSE06, without phonons or spin–orbit coupling", "program": "dft", "known_error": "We have no test on such magnets, and in our tests on 44 magnetic insulators of 3d metals HSE06 missed the measured gap by 0.7 eV on average."}, "notes": ["The least direct gap is taken within one spin.", "Spin–orbit coupling, which is left out, splits a partly filled f shell, and may change this gap markedly.", "Coordinates of k are in the reciprocal axes of the conventional cell.", "The remaining notes are on the crystal's structure and ground state.", "Nearly all the compounds of Ra from which the hull is built are copies of like elements' compounds, so a missing competing phase is likelier than usual.", "r²SCAN binds trivalent Yb too weakly, by about 0.6 eV for each Yb atom beyond its usual error, and divalent YbCl₂ by 0.4, in our tests against measurement. It also puts Yb's filled 4f levels too high, which narrows the gap of a compound of divalent Yb or closes it.", "r²SCAN can choose the wrong magnetic order, or give one to a crystal that really has none."], "caution": "The crystal's structure or ground state is in some doubt; see the notes after the results.", "structure": {"cell": {"a": 6.926, "b": 10.541, "c": 4.273, "beta": 98.36}, "sites": [["Ra", "2a", 0, 0, 0], ["Yb", "4h", 0, 0.3254, 0.5], ["F", "4g", 0, 0.2678, 0], ["F", "4i", 0.3981, 0, 0.2339], ["F", "8j", 0.1873, 0.1433, 0.5594]], "relaxed_in": "r²SCAN", "starting_structure": "a guess, made by putting other elements into another crystal's structure, with its cell estimated from like compounds, by learned potentials and a fit to DFT's volumes"}, "values": {"band_gap_eV": 6.39, "gap_type": "indirect", "valence_top_at": "zone-boundary point k = (0, 1, 0.5)", "conduction_bottom_at": "zone-boundary point k = (0, 1, 0)", "least_direct_gap_eV": 6.42, "least_direct_gap_at": "zone-boundary point k = (0, 1, 0.5)", "band_gap_with_spin_orbit_eV": null}, "ground_state": {"method": "r²SCAN", "program": "dft", "energy_above_hull_meV_per_atom": 0, "band_gap_eV": 1.2, "band_gap_with_spin_orbit_eV": 0.9, "magnetic_order": "ferromagnetic", "kind_of_order_is_decided_in_this_method": false}, "notes_on_the_results": {"notes": ["Both edges belong to the minority spin.", "HSE06 with spin–orbit coupling isn't set up here for magnets. The change that the coupling makes in r²SCAN would leave a gap of 6.08 eV, but what it does to this partly filled shell there needn't hold in HSE06.", "The remaining notes are on the crystal's structure and ground state.", "The magnetic order is undecided, since the lowest states are too close to rank with confidence."]}, "run_times": {"this_property": ["HSE06 single point with band energies (11 atoms, 54 k-points, bands at 5 k-points, spin-polarised): 6.1 min on 16 vCPUs (Intel Xeon)."]}}